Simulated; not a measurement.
{"formula": "SbF3", "space_group": "Ama2", "property": "the cohesive energy, and the share of it that comes from correlation", "method": {"name": "AFQMC on cohesion, starting from the crystal as relaxed in r²SCAN+rVV10", "program": "Our DFT code; VASP 6.6.1", "as_run": ["Our DFT code calculated the energy by auxiliary-field quantum Monte Carlo (AFQMC) for the structure that r²SCAN+rVV10 relaxed, in a supercell of 8 atoms at one k-point, with a basis made from PBEsol's orbitals. VASP carried it to the infinite crystal by the random-phase approximation (RPA) on Hartree–Fock orbitals."], "by_quantity": ["cohesive energy: AFQMC"], "in_general": "Auxiliary-field quantum Monte Carlo (AFQMC), without a constraint, in a supercell of up to 168 electrons, carried to the infinite crystal by Hartree–Fock and the random-phase approximation (RPA). It leaves out vibrations and spin–orbit coupling. Our DFT code does the random walk, with harder atomic datasets than a ground state's, at their own cutoff. VASP gives Hartree–Fock and the RPA. Our own scripts choose the supercells, extrapolate in the basis and the k-mesh, and add the parts.", "caveats": ["The error is judged from tests against measurements, the walk's noise and the supercell's shape."]}, "notes": ["Our DFT code calculated the energy by auxiliary-field quantum Monte Carlo (AFQMC) for the structure that r²SCAN+rVV10 relaxed, in a supercell of 8 atoms at one k-point, with a basis made from PBEsol's orbitals. VASP carried it to the infinite crystal by the random-phase approximation (RPA) on Hartree–Fock orbitals."], "caution": "Some of these results are doubtful; see the notes after them.", "values": {"cohesive_energy_by_AFQMC_in_eV_per_atom": 3.75, "correction_by_AFQMC_to_the_cohesive_energy_in_eV_per_atom": -0.12, "share_of_the_cohesive_energy_that_comes_from_correlation_in_%": 43}, "structure": {"cell": {"a": 7.207, "b": 7.296, "c": 4.722}, "sites": [["Sb", "4b", 0.25, 0.2061, 0], ["F", "4b", 0.25, 0.4616, 0.1397], ["F", "8c", 0.0715, 0.2945, 0.7154]], "relaxed_in": "r²SCAN+rVV10", "starting_structure": "a measured one from the Crystallography Open Database"}, "notes_on_the_results": {"notes": ["Cohesive energy by AFQMC: 3.75 ± 0.10 eV per atom, from free atoms that are calculated in the same way, without zero-point motion.", "r²SCAN+rVV10 itself gives 3.87 eV per atom, so the correction by AFQMC is −0.12 ± 0.10.", "That correction is under twice its error, so it doesn't quite settle whether the two methods disagree.", "On the same structure, Hartree–Fock gives 2.13 eV per atom, and with the RPA's correlation on its orbitals it gives 3.38. The walk adds 0.37 to that, since at a complete basis the RPA overstates the free atoms' correlation more than the crystal's. So correlation gives 43 ± 2% of the cohesive energy.", "The error is judged from tests against measurements, the walk's noise and the supercell's shape. Much of it cancels between two forms of one formula, whose corrections have differed by about 0.02 eV per atom in our runs. The walk had 169 orbitals, and was carried to a complete basis by walking with more for each electron in the same cell. The last part of that way is by a rule that we fitted on smaller crystals and free atoms. It adds 0.50 eV per atom to the walk's correction of the crystal's energy by the RPA, which the free atoms' calculated part largely cancels."], "on_the_method": {"uncertainty_of_the_calculation": {"cohesive energy": "0.1 eV per atom"}}}, "run_times": {"this_calculation": ["Our DFT code, PBEsol ground state (8 atoms, 32 k-points): 4 s on 4 vCPUs (AMD EPYC).", "Our DFT code, free-projection AFQMC energy with its PBEsol orbitals, 2 runs (8 atoms, 1 k-point, 52 correlated electrons): 4.3 min (169 orbitals, statistical error of 1.0 meV per atom) and 16 min (312 orbitals, statistical error of 1.2 meV per atom) on 32 vCPUs (AMD EPYC)."]}}